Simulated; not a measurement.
{"formula": "RbOH·3H2O", "space_group": "P2_1/c", "property": "relaxed structure and formation energy", "method": {"name": "r²SCAN+rVV10", "program": "dft", "known_error": "On molecular and organic crystals with hydrogen in our tests, none with a Hubbard U, it put 14 formation energies 0.1 eV per atom below their measured enthalpies, and made volumes 5% too small, on average. Its competing phases and elements may have used any of our builds. Put on one zero, their energies agreed within 0.13 meV per atom in nine of ten, but about one magnetic run in fifty ended in another state."}, "notes": ["The hull is built from a list of measured and predicted phases of these elements, in the same method. Most of those were relaxed by a learned potential and then loosely by DFT, which in a few left the potential's cell as it was.", "The formation energy leaves out zero-point energy, which matters with so much hydrogen.", "A label such as O1 counts that element's sites, in the structure's order.", "The formation energy is relative to bcc Rb, O₂ molecules and H₂ molecules.", "The gap in r²SCAN+rVV10 is typically 20 to 30% too narrow, by our tests."], "caution": "Some of these results are doubtful; see the notes after them.", "values": {"formation_energy_eV_per_atom": -1.205, "energy_above_hull_meV_per_atom": 5, "cohesive_energy_eV_per_atom": 3.59, "band_gap_eV": 5.22, "gap_is_direct": true, "least_direct_gap_eV": 5.22, "density_g_per_cm3": 2.27, "volume_Å3_per_atom": 9.56, "magnetic_order": "none", "dimensions_of_bonding": 1, "is_polar": false, "nearest_neighbours_Å": {"O–H": 0.97, "Rb–O": 2.85}, "neighbours": {"Rb": "10 O at 2.85 to 3.68 Å [2 more O at 3.82 to 3.92 Å]", "O1": "2 H at 0.99 Å (104° apart) and 3 Rb (1 at 2.85, 1 at 2.97 and 1 at 3.37 Å, the nearest two 86° apart)", "O2": "2 H at 0.98 and 0.99 Å (103° apart) and 3 Rb (1 at 2.90, 1 at 3.23 and 1 at 3.57 Å)", "O3": "1 H at 0.97 Å and 2 Rb at 3.02 and 3.68 Å (Rb–O–Rb 123°)", "O4": "2 H at 1.01 and 1.02 Å (108° apart) and 2 Rb at 3.20 and 3.35 Å (Rb–O–Rb 128°)", "H1, H2, H4, H5, H6 and H7": "1 O at 0.98 to 1.02 Å, facing 1 O at 1.52 to 1.73 Å (O–H···O 168 to 176°)", "H3": "1 O at 0.97 Å, facing 1 O at 1.93 Å (O–H···O 158°)"}, "shortest_distances_of_other_pairs_Å": {"Rb–Rb": 3.99}, "lowest_mixture_of_other_formulas": [{"formula": "RbOH·2H2O", "space_group": "P4mm", "share_of_atoms": 0.75, "formation_energy_eV_per_atom": -1.258, "structure_is_from": "our own calculations"}, {"formula": "H2O", "space_group": "R-3", "share_of_atoms": 0.25, "formation_energy_eV_per_atom": -1.067, "structure_is_from": "the Materials Project"}], "energy_above_that_mixture_meV_per_atom": 5}, "structure": {"cell": {"a": 7.993, "b": 5.637, "c": 12.22, "beta": 123.58}, "sites": [["Rb", "4e", 0.1702, 0.1535, 0.2429], ["O", "4e", 0.0335, 0.7044, 0.1158], ["O", "4e", 0.2643, 0.6894, 0.4235], ["O", "4e", 0.309, 0.4488, 0.1015], ["O", "4e", 0.4894, 0.0524, 0.1516], ["H", "4e", 0.0929, 0.1611, 0.4677], ["H", "4e", 0.1383, 0.6211, 0.1111], ["H", "4e", 0.3249, 0.5546, 0.0453], ["H", "4e", 0.3316, 0.6058, 0.5083], ["H", "4e", 0.3447, 0.6429, 0.3882], ["H", "4e", 0.421, 0.286, 0.6311], ["H", "4e", 0.4405, 0.5237, 0.2511]], "relaxed_in": "r²SCAN+rVV10", "before_relaxation": {"source": "a guess, made by putting other elements into another crystal's structure, and relaxing or resizing it with learned potentials", "space_group": "P2_1/c", "cell": {"a": 8.456, "b": 5.855, "c": 12.187, "beta": 126.99}, "sites": [["Rb", "4e", 0.156, 0.1657, 0.2236], ["O", "4e", 0.0024, 0.719, 0.0995], ["O", "4e", 0.2613, 0.6329, 0.4328], ["O", "4e", 0.3004, 0.5245, 0.1119], ["O", "4e", 0.4959, 0.1704, 0.1377], ["H", "4e", 0.1135, 0.1357, 0.4786], ["H", "4e", 0.1167, 0.648, 0.1088], ["H", "4e", 0.2989, 0.6382, 0.0529], ["H", "4e", 0.3354, 0.5209, 0.508], ["H", "4e", 0.3484, 0.6607, 0.4053], ["H", "4e", 0.4236, 0.1828, 0.6278], ["H", "4e", 0.4294, 0.6182, 0.2639]]}}, "notes_on_the_results": {"notes": ["DFT reaches this structure both by itself and after a learned potential has taken the relaxation's first steps. No distortion of lower symmetry was looked for, except any that an order of spins or orbitals brings, so the crystal may be unstable against one.", "The crystal's relaxation moved far from the starting structure.", "The strongest bonds, judged by their lengths, form chains and separate H₂O groups, and the shortest contact between those is O–H at 1.52 Å. Between atoms other than H it is O–O at 2.54 Å.", "No moments survive from a start with parallel spins.", "The band gap is direct, at Γ."]}, "run_times": {"relaxation_and_ground_state": ["The learned potential PET-MAD, first guess at the structure, which DFT may not use (48 atoms): 18 s on 4 vCPUs (Intel Xeon).", "r²SCAN+rVV10 single point, 2 runs (48 atoms, 24 k-points, spin-polarised): 10 to 11 s each on 16 vCPUs (AMD EPYC).", "r²SCAN+rVV10 relaxation, 4 runs (48 atoms): from 8 s (18 k-points, 4 steps) to 19 s (24 k-points, 12 steps) on 16 vCPUs (AMD EPYC), summing to 56 s.", "r²SCAN+rVV10 single point with band energies, 2 runs (48 atoms, 24 k-points): 8 s (bands at 20 k-points) and 15 s (bands at 72 k-points) on 16 vCPUs (AMD EPYC).", "Together these used 28 vCPU-minutes."]}}